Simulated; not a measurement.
{"material": "In₀.₁₈₇₅Al₀.₃₁₂₅Ga₀.₅P/Zn₀.₁₂₅Mg₀.₈₇₅S₀.₈₇₅Te₀.₁₂₅ on MgS(110)", "family": "junctions between semiconductors of different families", "design": {"substrate": "MgS", "face": "110", "first": "In0.1875Al0.3125Ga0.5P", "second": "Zn0.125Mg0.875S0.875Te0.125"}, "junction": "In₀.₁₈₇₅Al₀.₃₁₂₅Ga₀.₅P/Zn₀.₁₂₅Mg₀.₈₇₅S₀.₈₇₅Te₀.₁₂₅ on MgS(110)", "substrate": "MgS", "face": "110", "method": "VASP. Each layer is strained to the substrate's lattice and relaxed in r²SCAN+rVV10. Its band edges are HSE06's, plus the shift that spin–orbit coupling gives the valence edge in r²SCAN. A superlattice of the two, relaxed in r²SCAN, lines them up. An alloy's conduction edge is the centre of its lowest unfolded valley. Its valence edge comes from the centre of its cell's three top levels, split again by the standard three-band formula, with its parents' calculated splitting under this strain and the cell's own strength of spin–orbit coupling.", "check_against_measurements": {"summary": "Against 14 measured junctions between families, the barrier for holes missed by 0.38 eV on average and by up to 0.75. Ten have germanium or its tin alloy as one side, six of them from one laboratory, and all ten steps came out too large in size. Only two join a III–V to a II–VI, and both came out about 0.2 eV too small. The other two, with silicon and copper chloride, came out 0.6 eV too small, and silicon-rich layers were left out of these rules after that was seen. Ten were measured on (001), where the offset depends on the interface's make-up, and all were calculated on (110). Barriers for electrons missed by 0.34 on average, their changes were no better than predicting none, and the gaps weren't scored.", "properties": {"barrier for holes": {"bar": "missed, with values 0.38 eV off on average against a bar of 0.34, though its error in a change is 0.17 where predicting no change has 0.49", "least_change_taken_as_resolved": "0.65 eV"}}, "failed": {"barrier for electrons": "an error in a change of 0.34 eV, against a bar of 0.17 and 0.33 for predicting no change"}}, "limits": "The atoms are at rest and the interfaces abrupt. Each layer is taken as coherent and uniform, whether or not it could be grown so. This method's gaps are mostly too small, by up to about 0.3 eV in cubic III–V compounds, 0.5 in cubic II–VI ones and 0.9 in ZnO, so it can close a narrow gap that is really open. Real interfaces between families mix and dope each other, which is left out. Against the centre of the top levels in cells of 256 atoms, in r²SCAN without spin–orbit coupling, an alloy's valence edge was mostly within 0.04 eV, but up to 0.12 too low in alloys of very unlike anions, whose highest, partly localised level lay up to 0.18 above it. The small cell also mixes the valleys, so the conduction edge can lie 0.3 eV above the cell's lowest level, and is then uncertain by about 0.1.", "definition": "A barrier is the step in energy that a carrier meets in passing from the first layer into the second, as the mean of the superlattice's two interfaces. For electrons it is the second layer's conduction edge less the first's, and for holes the first layer's valence edge less the second's.", "barriers_eV": {"HSE06": {"electrons": 0.201, "holes": 1.154}, "HSE06 with spin–orbit coupling": {"electrons": 0.201, "holes": 1.024}}, "alignment_as_calculated": "of type I, with both carriers in the first layer, though its smaller barrier is near enough to zero for the method's error to change the type", "first_layer": {"material": "In0.1875Al0.3125Ga0.5P", "cell": "one special quasirandom structure of 32 atoms", "unstrained_a_by_Vegards_law_A": 5.528, "mean_strain_in_plane_percent": 2.15, "strain_along_growth_axis_percent": -1.22, "mean_tensile_stress_in_plane_GPa": 3.8, "mean_bond_lengths_A": {"Al–P": 2.397, "Ga–P": 2.392, "In–P": 2.535}, "band_gap_eV": {"HSE06": 2.084, "HSE06 with spin–orbit coupling": 2.079}, "HSE06_valleys_above_conduction_edge_eV": {"X": [0.09, 0.05, 0.0], "Δ": [0.12, 0.11, 0.1], "L": [0.23, 0.19, 0.48, 0.5], "Γ": [0.3]}, "splitting_of_top_two_valence_bands_from_its_parents_under_this_strain_eV": 0.211, "small_cells_own_highest_level_above_the_valence_edge_eV": -0.004, "structure_before_relaxing": {"cell_A": [[7.986, 0.0, 0.0], [0.0, 11.294, 0.0], [0.0, 0.0, 7.718]], "symbols": ["In", "P", "Ga", "P", "Al", "P", "Ga", "P", "In", "P", "Al", "P", "Ga", "P", "Ga", "P", "Al", "P", "Al", "P", "Ga", "P", "Ga", "P", "Ga", "P", "Al", "P", "Ga", "P", "In", "P"], "positions_A": [[0.0, 0.0, 0.965], [0.0, 1.412, 2.894], [1.997, 2.824, 2.894], [1.997, 4.235, 0.965], [0.0, 0.0, 4.824], [0.0, 1.412, 6.754], [1.997, 2.824, 6.754], [1.997, 4.235, 4.824], [0.0, 5.647, 0.965], [0.0, 7.059, 2.894], [1.997, 8.47, 2.894], [1.997, 9.882, 0.965], [0.0, 5.647, 4.824], [0.0, 7.059, 6.754], [1.997, 8.47, 6.754], [1.997, 9.882, 4.824], [3.993, 0.0, 0.965], [3.993, 1.412, 2.894], [5.99, 2.824, 2.894], [5.99, 4.235, 0.965], [3.993, 0.0, 4.824], [3.993, 1.412, 6.754], [5.99, 2.824, 6.754], [5.99, 4.235, 4.824], [3.993, 5.647, 0.965], [3.993, 7.059, 2.894], [5.99, 8.47, 2.894], [5.99, 9.882, 0.965], [3.993, 5.647, 4.824], [3.993, 7.059, 6.754], [5.99, 8.47, 6.754], [5.99, 9.882, 4.824]]}, "structure_after_relaxing": {"cell_A": [[7.986, 0.0, 0.0], [0.0, 11.294, 0.0], [0.0, 0.0, 7.723]], "symbols": ["In", "P", "Ga", "P", "Al", "P", "Ga", "P", "In", "P", "Al", "P", "Ga", "P", "Ga", "P", "Al", "P", "Al", "P", "Ga", "P", "Ga", "P", "Ga", "P", "Al", "P", "Ga", "P", "In", "P"], "positions_A": [[0.018, -0.0, 0.977], [0.01, 1.534, 2.986], [2.029, 2.811, 2.926], [2.089, 4.141, 0.976], [0.02, 0.035, 4.815], [0.001, 1.513, 6.67], [2.028, 2.815, 6.723], [2.009, 4.245, 4.81], [0.011, 5.598, 0.989], [-0.006, 7.158, 2.99], [2.025, 8.453, 2.926], [2.096, 9.802, 0.961], [0.019, 5.627, 4.812], [0.101, 7.068, 6.673], [2.035, 8.451, 6.719], [2.012, 9.918, 4.822], [3.972, 0.003, 0.976], [3.98, 1.422, 2.905], [5.957, 2.816, 2.925], [5.887, 4.165, 0.967], [3.982, 0.016, 4.815], [3.99, 1.404, 6.745], [5.956, 2.821, 6.724], [5.98, 4.27, 4.822], [3.971, 5.601, 0.982], [3.992, 7.044, 2.911], [5.956, 8.468, 2.934], [5.885, 9.894, 1.059], [3.978, 5.608, 4.813], [3.9, 6.959, 6.748], [5.96, 8.446, 6.723], [5.988, 10.009, 4.736]]}}, "second_layer": {"material": "Zn0.125Mg0.875S0.875Te0.125", "cell": "one special quasirandom structure of 32 atoms", "unstrained_a_by_Vegards_law_A": 5.712, "mean_strain_in_plane_percent": -1.14, "strain_along_growth_axis_percent": 1.12, "mean_tensile_stress_in_plane_GPa": -0.9, "mean_bond_lengths_A": {"Mg–S": 2.448, "Mg–Te": 2.69, "Zn–S": 2.368, "Zn–Te": 2.591}, "band_gap_eV": {"HSE06": 3.438, "HSE06 with spin–orbit coupling": 3.304}, "HSE06_valleys_above_conduction_edge_eV": {"Γ": [0.0], "X": [0.44, 0.45, 0.39], "Δ": [0.63, 0.63, 0.58], "L": [1.63, 1.66, 1.55, 1.39]}, "splitting_of_top_two_valence_bands_from_its_parents_under_this_strain_eV": 0.081, "small_cells_own_highest_level_above_the_valence_edge_eV": 0.127, "structure_before_relaxing": {"cell_A": [[7.986, 0.0, 0.0], [0.0, 11.294, 0.0], [0.0, 0.0, 8.134]], "symbols": ["Zn", "S", "Mg", "S", "Mg", "S", "Mg", "S", "Mg", "S", "Zn", "S", "Mg", "S", "Mg", "Te", "Mg", "S", "Mg", "S", "Mg", "S", "Mg", "S", "Mg", "S", "Mg", "S", "Mg", "Te", "Mg", "S"], "positions_A": [[0.0, 0.0, 1.017], [0.0, 1.412, 3.05], [1.997, 2.824, 3.05], [1.997, 4.235, 1.017], [0.0, 0.0, 5.084], [0.0, 1.412, 7.117], [1.997, 2.824, 7.117], [1.997, 4.235, 5.084], [0.0, 5.647, 1.017], [0.0, 7.059, 3.05], [1.997, 8.47, 3.05], [1.997, 9.882, 1.017], [0.0, 5.647, 5.084], [0.0, 7.059, 7.117], [1.997, 8.47, 7.117], [1.997, 9.882, 5.084], [3.993, 0.0, 1.017], [3.993, 1.412, 3.05], [5.99, 2.824, 3.05], [5.99, 4.235, 1.017], [3.993, 0.0, 5.084], [3.993, 1.412, 7.117], [5.99, 2.824, 7.117], [5.99, 4.235, 5.084], [3.993, 5.647, 1.017], [3.993, 7.059, 3.05], [5.99, 8.47, 3.05], [5.99, 9.882, 1.017], [3.993, 5.647, 5.084], [3.993, 7.059, 7.117], [5.99, 8.47, 7.117], [5.99, 9.882, 5.084]]}, "structure_after_relaxing": {"cell_A": [[7.986, 0.0, 0.0], [0.0, 11.294, 0.0], [0.0, 0.0, 8.168]], "symbols": ["Zn", "S", "Mg", "S", "Mg", "S", "Mg", "S", "Mg", "S", "Zn", "S", "Mg", "S", "Mg", "Te", "Mg", "S", "Mg", "S", "Mg", "S", "Mg", "S", "Mg", "S", "Mg", "S", "Mg", "Te", "Mg", "S"], "positions_A": [[-0.004, 0.023, 1.065], [-0.025, 1.378, 2.98], [1.958, 2.764, 3.038], [1.961, 4.155, 1.036], [-0.165, 0.192, 5.104], [-0.017, 1.381, 7.258], [1.995, 2.797, 7.149], [1.957, 4.137, 5.07], [0.001, 5.622, 1.022], [0.021, 7.049, 3.019], [1.969, 8.372, 2.93], [1.925, 9.94, 1.138], [0.029, 5.671, 5.079], [-0.043, 6.991, 7.164], [1.824, 8.495, 7.373], [1.973, 9.865, 5.047], [3.994, 0.026, 1.023], [4.019, 1.457, 3.02], [6.031, 2.815, 3.031], [6.027, 4.192, 1.056], [4.134, 0.178, 5.09], [4.026, 1.441, 7.177], [6.009, 2.866, 7.18], [6.045, 4.17, 5.07], [3.989, 5.485, 1.189], [3.959, 7.077, 3.023], [6.002, 8.507, 3.037], [6.061, 9.971, 1.046], [3.983, 5.508, 4.912], [4.04, 7.006, 7.156], [6.164, 8.666, 7.147], [5.994, 9.923, 5.059]]}}, "superlattice_before_relaxing": {"cell_A": [[7.986, 0.0, 0.0], [0.0, 11.294, 0.0], [0.0, 0.0, 31.782]], "symbols": ["In", "P", "Ga", "P", "Al", "P", "Ga", "P", "In", "P", "Al", "P", "Ga", "P", "Ga", "P", "Al", "P", "Al", "P", "Ga", "P", "Ga", "P", "Ga", "P", "Al", "P", "Ga", "P", "In", "P", "In", "P", "Ga", "P", "Al", "P", "Ga", "P", "In", "P", "Al", "P", "Ga", "P", "Ga", "P", "Al", "P", "Al", "P", "Ga", "P", "Ga", "P", "Ga", "P", "Al", "P", "Ga", "P", "In", "P", "Zn", "S", "Mg", "S", "Mg", "S", "Mg", "S", "Mg", "S", "Zn", "S", "Mg", "S", "Mg", "Te", "Mg", "S", "Mg", "S", "Mg", "S", "Mg", "S", "Mg", "S", "Mg", "S", "Mg", "Te", "Mg", "S", "Zn", "S", "Mg", "S", "Mg", "S", "Mg", "S", "Mg", "S", "Zn", "S", "Mg", "S", "Mg", "Te", "Mg", "S", "Mg", "S", "Mg", "S", "Mg", "S", "Mg", "S", "Mg", "S", "Mg", "Te", "Mg", "S"], "positions_A": [[0.018, 11.294, 0.977], [0.01, 1.534, 2.986], [2.029, 2.811, 2.926], [2.089, 4.141, 0.976], [0.02, 0.035, 4.815], [0.001, 1.513, 6.67], [2.028, 2.815, 6.723], [2.009, 4.245, 4.81], [0.011, 5.598, 0.989], [7.98, 7.158, 2.99], [2.025, 8.453, 2.926], [2.096, 9.802, 0.961], [0.019, 5.627, 4.812], [0.101, 7.068, 6.673], [2.035, 8.451, 6.719], [2.012, 9.918, 4.822], [3.972, 0.003, 0.976], [3.98, 1.422, 2.905], [5.957, 2.816, 2.925], [5.887, 4.165, 0.967], [3.982, 0.016, 4.815], [3.99, 1.404, 6.745], [5.956, 2.821, 6.724], [5.98, 4.27, 4.822], [3.971, 5.601, 0.982], [3.992, 7.044, 2.911], [5.956, 8.468, 2.934], [5.885, 9.894, 1.059], [3.978, 5.608, 4.813], [3.9, 6.959, 6.748], [5.96, 8.446, 6.723], [5.988, 10.009, 4.736], [0.018, 11.294, 8.699], [0.01, 1.534, 10.708], [2.029, 2.811, 10.648], [2.089, 4.141, 8.699], [0.02, 0.035, 12.537], [0.001, 1.513, 14.393], [2.028, 2.815, 14.446], [2.009, 4.245, 12.533], [0.011, 5.598, 8.712], [7.98, 7.158, 10.713], [2.025, 8.453, 10.649], [2.096, 9.802, 8.684], [0.019, 5.627, 12.535], [0.101, 7.068, 14.395], [2.035, 8.451, 14.441], [2.012, 9.918, 12.545], [3.972, 0.003, 8.699], [3.98, 1.422, 10.628], [5.957, 2.816, 10.648], [5.887, 4.165, 8.689], [3.982, 0.016, 12.538], [3.99, 1.404, 14.468], [5.956, 2.821, 14.447], [5.98, 4.27, 12.545], [3.971, 5.601, 8.704], [3.992, 7.044, 10.633], [5.956, 8.468, 10.657], [5.885, 9.894, 8.782], [3.978, 5.608, 12.536], [3.9, 6.959, 14.471], [5.96, 8.446, 14.445], [5.988, 10.009, 12.459], [7.982, 0.023, 16.51], [7.961, 1.378, 18.425], [1.958, 2.764, 18.484], [1.961, 4.155, 16.481], [7.821, 0.192, 20.55], [7.969, 1.381, 22.703], [1.995, 2.797, 22.595], [1.957, 4.137, 20.515], [0.001, 5.622, 16.467], [0.021, 7.049, 18.465], [1.969, 8.372, 18.375], [1.925, 9.94, 16.584], [0.029, 5.671, 20.524], [7.943, 6.991, 22.609], [1.824, 8.495, 22.818], [1.973, 9.865, 20.493], [3.994, 0.026, 16.468], [4.019, 1.457, 18.465], [6.031, 2.815, 18.477], [6.027, 4.192, 16.501], [4.134, 0.178, 20.535], [4.026, 1.441, 22.622], [6.009, 2.866, 22.626], [6.045, 4.17, 20.515], [3.989, 5.485, 16.634], [3.959, 7.077, 18.468], [6.002, 8.507, 18.482], [6.061, 9.971, 16.491], [3.983, 5.508, 20.358], [4.04, 7.006, 22.601], [6.164, 8.666, 22.592], [5.994, 9.923, 20.505], [7.982, 0.023, 24.678], [7.961, 1.378, 26.594], [1.958, 2.764, 26.652], [1.961, 4.155, 24.649], [7.821, 0.192, 28.718], [7.969, 1.381, 30.872], [1.995, 2.797, 30.763], [1.957, 4.137, 28.683], [0.001, 5.622, 24.636], [0.021, 7.049, 26.633], [1.969, 8.372, 26.543], [1.925, 9.94, 24.752], [0.029, 5.671, 28.692], [7.943, 6.991, 30.777], [1.824, 8.495, 30.986], [1.973, 9.865, 28.661], [3.994, 0.026, 24.636], [4.019, 1.457, 26.633], [6.031, 2.815, 26.645], [6.027, 4.192, 24.669], [4.134, 0.178, 28.704], [4.026, 1.441, 30.79], [6.009, 2.866, 30.794], [6.045, 4.17, 28.683], [3.989, 5.485, 24.802], [3.959, 7.077, 26.636], [6.002, 8.507, 26.65], [6.061, 9.971, 24.659], [3.983, 5.508, 28.526], [4.04, 7.006, 30.769], [6.164, 8.666, 30.76], [5.994, 9.923, 28.673]]}, "superlattice_after_relaxing": {"cell_A": [[7.986, 0.0, 0.0], [0.0, 11.294, 0.0], [0.0, 0.0, 31.782]], "symbols": ["In", "P", "Ga", "P", "Al", "P", "Ga", "P", "In", "P", "Al", "P", "Ga", "P", "Ga", "P", "Al", "P", "Al", "P", "Ga", "P", "Ga", "P", "Ga", "P", "Al", "P", "Ga", "P", "In", "P", "In", "P", "Ga", "P", "Al", "P", "Ga", "P", "In", "P", "Al", "P", "Ga", "P", "Ga", "P", "Al", "P", "Al", "P", "Ga", "P", "Ga", "P", "Ga", "P", "Al", "P", "Ga", "P", "In", "P", "Zn", "S", "Mg", "S", "Mg", "S", "Mg", "S", "Mg", "S", "Zn", "S", "Mg", "S", "Mg", "Te", "Mg", "S", "Mg", "S", "Mg", "S", "Mg", "S", "Mg", "S", "Mg", "S", "Mg", "Te", "Mg", "S", "Zn", "S", "Mg", "S", "Mg", "S", "Mg", "S", "Mg", "S", "Zn", "S", "Mg", "S", "Mg", "Te", "Mg", "S", "Mg", "S", "Mg", "S", "Mg", "S", "Mg", "S", "Mg", "S", "Mg", "Te", "Mg", "S"], "positions_A": [[-0.016, 11.353, 1.082], [0.013, 1.641, 3.041], [2.03, 2.92, 2.968], [2.085, 4.225, 1.021], [0.024, 0.133, 4.869], [0.004, 1.616, 6.726], [2.033, 2.92, 6.778], [2.018, 4.35, 4.864], [-0.012, 5.633, 1.099], [7.991, 7.296, 3.005], [2.032, 8.604, 2.994], [2.093, 9.97, 1.066], [0.03, 5.742, 4.845], [0.107, 7.177, 6.715], [2.041, 8.559, 6.792], [2.016, 10.026, 4.907], [4.006, 0.058, 1.029], [3.996, 1.53, 2.926], [5.972, 2.916, 3.02], [5.902, 4.209, 1.074], [3.984, 0.125, 4.843], [3.999, 1.51, 6.783], [5.964, 2.929, 6.79], [5.987, 4.385, 4.898], [4.0, 5.563, 1.247], [3.997, 7.181, 2.994], [5.963, 8.602, 2.914], [5.893, 9.937, 0.957], [3.984, 5.726, 4.885], [3.905, 7.07, 6.816], [5.965, 8.558, 6.755], [5.991, 10.112, 4.754], [0.02, 11.403, 8.769], [0.009, 1.643, 10.785], [2.034, 2.916, 10.712], [2.09, 4.244, 8.758], [0.014, 0.128, 12.606], [0.006, 1.461, 14.562], [1.996, 2.8, 14.428], [1.999, 4.347, 12.609], [0.012, 5.707, 8.764], [7.98, 7.258, 10.776], [2.028, 8.55, 10.707], [2.098, 9.911, 8.754], [0.014, 5.736, 12.616], [0.109, 7.085, 14.54], [1.981, 8.501, 14.405], [2.001, 10.034, 12.588], [3.978, 0.108, 8.741], [3.984, 1.523, 10.667], [5.957, 2.923, 10.709], [5.892, 4.27, 8.755], [3.981, 0.132, 12.589], [3.989, 1.497, 14.517], [5.992, 2.8, 14.424], [5.987, 4.365, 12.618], [3.975, 5.701, 8.76], [3.994, 7.136, 10.68], [5.954, 8.567, 10.711], [5.889, 9.996, 8.832], [3.977, 5.73, 12.605], [3.889, 7.126, 14.498], [6.008, 8.489, 14.458], [5.987, 10.111, 12.525], [8.004, -0.011, 16.423], [7.968, 1.307, 18.395], [1.979, 2.663, 18.46], [2.002, 4.073, 16.451], [7.852, 0.102, 20.496], [7.968, 1.293, 22.64], [1.988, 2.71, 22.558], [1.953, 4.037, 20.481], [0.03, 5.536, 16.487], [0.014, 6.927, 18.492], [1.968, 8.237, 18.266], [1.924, 9.766, 16.433], [0.018, 5.544, 20.518], [7.946, 6.886, 22.575], [1.826, 8.392, 22.711], [1.986, 9.758, 20.378], [3.965, -0.073, 16.509], [4.023, 1.36, 18.494], [6.017, 2.729, 18.39], [5.986, 4.144, 16.397], [4.145, 0.064, 20.543], [4.011, 1.341, 22.614], [5.997, 2.761, 22.565], [6.036, 4.057, 20.451], [3.964, 5.549, 16.411], [3.967, 6.957, 18.395], [6.004, 8.385, 18.514], [6.053, 9.908, 16.586], [3.977, 5.387, 20.278], [4.04, 6.899, 22.521], [6.171, 8.549, 22.553], [6.018, 9.834, 20.501], [7.974, -0.077, 24.597], [7.962, 1.29, 26.502], [1.968, 2.659, 26.58], [1.958, 4.068, 24.6], [7.845, 0.101, 28.61], [7.955, 1.444, 30.668], [2.02, 2.8, 30.719], [1.957, 4.043, 28.59], [-0.004, 5.526, 24.594], [0.014, 6.948, 26.579], [1.962, 8.276, 26.46], [1.915, 9.828, 24.659], [0.014, 5.546, 28.613], [7.931, 6.932, 30.655], [1.836, 8.41, 30.934], [1.978, 9.75, 28.59], [3.986, -0.096, 24.613], [4.015, 1.337, 26.613], [6.015, 2.708, 26.562], [6.018, 4.098, 24.601], [4.134, 0.051, 28.687], [4.011, 1.314, 30.816], [5.952, 2.86, 30.742], [6.014, 4.076, 28.586], [3.983, 5.396, 24.736], [3.957, 6.983, 26.579], [6.003, 8.402, 26.579], [6.055, 9.866, 24.603], [3.966, 5.402, 28.449], [4.02, 6.853, 30.744], [6.119, 8.575, 30.655], [6.008, 9.834, 28.577]]}, "run_times": ["r²SCAN+rVV10 relaxation of a strained layer in VASP, 2 runs (32 atoms): 1,003 to 3,156 s each on 16 vCPUs (AMD EPYC, Intel Xeon).", "r²SCAN and HSE06 levels of a strained layer in VASP, 2 runs (32 atoms): 1,014 to 1,058 s each on 16 vCPUs (AMD EPYC).", "r²SCAN levels of a strained layer, without and with spin–orbit coupling, in VASP, 2 runs (32 atoms): 467 to 490 s each on 16 vCPUs (AMD EPYC).", "r²SCAN relaxation of the superlattice in VASP (128 atoms): 3,279 s on 60 vCPUs (Intel Xeon)."]}